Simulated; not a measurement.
{"formula": "YCu3Fe4O12", "space_group": "Im-3", "property": "band gap and magnetic moments under pressure", "method": {"name": "r²SCAN+U (U = 2.5 eV on Fe), from cells of slightly less and more volume with the shape and atoms relaxed, at 0 K", "program": "dft", "known_error": "In our tests of r²SCAN on nine mostly stiff crystals without moments, the gap's dE/d ln V was on average 1.0 eV from the measured one and its dE/dP 7 meV per GPa, though a soft crystal's error per GPa can be many times that, and those tests say nothing of a magnet's slopes."}, "notes": ["The remaining notes are on the crystal's structure and ground state.", "The measured crystal that matches it was made under high pressure, and may be only metastable at normal pressure.", "r²SCAN binds monovalent Cu in oxides too weakly against divalent Cu and the metal, by about 0.1 eV for each Cu atom in our test against measurement. So it makes Cu₂O unstable against CuO and Cu, though the real one is stable.", "In our tests on oxides, the gap in r²SCAN with a U missed measured ones by 0.5 eV on average, and was about as often too wide as too narrow.", "r²SCAN+U can choose the wrong magnetic order, or give one to a crystal that really has none."], "structure": {"cell": {"a": 7.366}, "sites": [["Y", "2a", 0, 0, 0], ["Cu", "6b", 0, 0.5, 0.5], ["Fe", "8c", 0.25, 0.25, 0.25], ["O", "24g", 0, 0.1648, 0.3085]], "relaxed_in": "r²SCAN+U (U = 2.5 eV on Fe)", "starting_structure": "a measured one from the Crystallography Open Database"}, "values": {"gap_slope_with_pressure_meV_per_GPa": -7.2, "gap_slope_with_log_volume_eV": 1.52, "least_direct_gap_slope_with_log_volume_eV": 1.68, "log_moment_slope_with_log_volume": 0.14, "hydrostatic_bulk_modulus_GPa": 211}, "ground_state": {"method": "r²SCAN+U", "program": "dft", "energy_above_hull_meV_per_atom": 24, "band_gap_eV": 0.97, "magnetic_order": "antiferromagnetic"}, "notes_on_the_results": {"notes": ["With 2% less and more volume (steps of 0.02 in ln V), and the shape and atoms relaxed, in the same magnetic order, the pressure changes by +4.40 and −4.04 GPa, which is a bulk modulus of 211 GPa.", "The r²SCAN+U gap changes by −34 meV when squeezed and by +27 meV when stretched, so dE/d ln V is 1.52 eV and dE/dP is −7.2 meV per GPa.", "The least direct gap changes by −36 meV when squeezed and by +32 meV when stretched, so its dE/d ln V is 1.68 eV and its dE/dP is −8.0 meV per GPa.", "The integral of the spin density's size, which is 0.88 μB per atom, changes by −0.28% when squeezed and by +0.26% when stretched, so d ln m/d ln V is 0.14."]}, "run_times": {"this_property": ["r²SCAN+U relaxation in a fixed cell, 3 runs (40 atoms, 5×5×5 k-mesh, spin-polarised): from 16 s (1 step) to 31 s (3 steps) on 16 vCPUs (AMD EPYC), summing to 75 s.", "r²SCAN+U single point with band energies, 3 runs (40 atoms, 5×5×5 k-mesh, bands at 20 k-points, spin-polarised): 21 to 29 s each on 16 vCPUs (AMD EPYC), summing to 79 s.", "Together these used 41 vCPU-minutes."]}}